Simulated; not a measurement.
{"formula": "La3CoRh", "space_group": "P2_1/m", "property": "Bader charges", "method": {"name": "r²SCAN, with Bader's analysis of the density", "program": "our DFT code", "known_error": "In our tests on over 100 crystals, our DFT code's and VASP's mean charges of an element differed by 0.01 e in the median, and by about 0.3 e at most, in perchlorates, where our DFT code's match a calculation with all the electrons."}, "notes": ["Sites are numbered by element in the order of the structure's list, and are given only where an element's atoms differ by 0.05 e or more.", "A Bader charge is not an oxidation state: in a salt it's usually smaller, and in an alloy it also counts how the atoms share the space.", "Our own script averages the atoms' charges, and gives any maximum of the density on a bond between two like atoms of a non-metal or metalloid to those atoms.", "The remaining notes are on the crystal's structure and ground state.", "r²SCAN puts the magnetic metals Cr, Fe and Co too low in energy beside many of their compounds, so one that has been made can seem unstable, most of all where that element is among its competing phases.", "r²SCAN can give a metal moments that are too large, or that the real one lacks, and can choose the wrong order."], "caution": "Some of these results are doubtful; see the notes after them.", "values": {"mean_charges_e": null}, "structure": {"cell": {"a": 7.4, "b": 3.931, "c": 10.075, "beta": 104.37}, "sites": [["La", "2e", 0.1417, 0.25, 0.2946], ["La", "2e", 0.268, 0.25, 0.9629], ["La", "2e", 0.6427, 0.25, 0.3453], ["Co", "2e", 0.0377, 0.25, 0.5522], ["Rh", "2e", 0.6218, 0.25, 0.8358]], "relaxed_in": "r²SCAN", "starting_structure": "a calculated one from the Alexandria database"}, "ground_state": {"method": "r²SCAN", "program": "our DFT code", "energy_above_hull_meV_per_atom": 90, "magnetic_order": "ferromagnetic", "kind_of_order_is_decided_in_this_method": false}, "notes_on_the_results": {"notes": ["A run for this analysis departs from the ground state's: a moment differs by 0.31 μB. So one of the two isn't converged, or they are in different states. For that reason its figures, which follow, don't count as the crystal's values.", "Bader charges, in e, as each element's mean: La +0.99, Co −1.09 and Rh −1.88.", "Where an element's atoms differ, their charges by site are: La1 +0.95, La2 +0.96 and La3 +1.06.", "The atoms' regions have mean volumes, in Å³, of: La 29.0, Co 22.1 and Rh 33.0.", "The remaining notes are on the crystal's structure and ground state.", "The magnetic order is undecided, since the lowest states are too close to rank with confidence."]}, "run_times": {"this_property": ["Our DFT code, r²SCAN single point with Bader charges (10 atoms, 320 k-points, spin-polarised): 80 s on 16 vCPUs (AMD EPYC)."]}}